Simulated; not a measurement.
{"formula": "C15H16O5", "space_group": "P-1", "property": "electric field gradients and quadrupole couplings", "method": {"name": "r²SCAN+rVV10", "program": "dft", "known_error": "In our tests on 74 crystals, 83 quadrupole couplings of various elements lay typically 10% from the measured ones, and within 25% four times in five, though small ones can be far off."}, "notes": ["The gradients are for atoms at rest. Vzz is the tensor's principal value of largest size. A coupling is the size of eQVzz/h, for the isotope's tabulated quadrupole moment Q (Stone, IAEA, INDC(NDS)-0833, 2021). A site's number counts its element's sites in the structure's order.", "Our tests had no ²H. Where water or a CH₃, NH₃ or NH₄ group turns, a measured coupling is an average, and can be far smaller.", "The remaining notes are on the crystal's structure and ground state.", "In a crystal of molecules, the gap in r²SCAN+rVV10 was typically 35 to 45% narrower than by G₀W₀ in our tests."], "caution": "Some of these results are doubtful; see the notes after them.", "structure": {"cell": {"a": 7.13, "b": 8.935, "c": 10.482, "alpha": 95.27, "beta": 89.62, "gamma": 107.54}, "sites": [["C", "2i", 0.0045, 0.1792, 0.2097], ["C", "2i", 0.0069, 0.6967, 0.426], ["C", "2i", 0.0261, 0.2387, 0.8682], ["C", "2i", 0.0329, 0.336, 0.1779], ["C", "2i", 0.0578, 0.1421, 0.7476], ["C", "2i", 0.1306, 0.9846, 0.2955], ["C", "2i", 0.1406, 0.2401, 0.6367], ["C", "2i", 0.1583, 0.1341, 0.2703], ["C", "2i", 0.1795, 0.9302, 0.8099], ["C", "2i", 0.1835, 0.8349, 0.4746], ["C", "2i", 0.2784, 0.9298, 0.3639], ["C", "2i", 0.307, 0.7406, 0.8931], ["C", "2i", 0.3388, 0.8898, 0.8611], ["C", "2i", 0.4529, 0.6786, 0.9519], ["C", "2i", 0.4691, 0.3954, 0.6128], ["H", "2i", 0.0314, 0.8411, 0.0582], ["H", "2i", 0.0651, 0.3693, 0.495], ["H", "2i", 0.0529, 0.6149, 0.3576], ["H", "2i", 0.0785, 0.6976, 0.1495], ["H", "2i", 0.1638, 0.3253, 0.9024], ["H", "2i", 0.1341, 0.9114, 0.5457], ["H", "2i", 0.1919, 0.1657, 0.565], ["H", "2i", 0.2945, 0.2246, 0.2994], ["H", "2i", 0.2906, 0.792, 0.5214], ["H", "2i", 0.3379, 0.8537, 0.2975], ["H", "2i", 0.4017, 0.0319, 0.3978], ["H", "2i", 0.3953, 0.6279, 0.0406], ["H", "2i", 0.4099, 0.5112, 0.3382], ["H", "2i", 0.4823, 0.976, 0.8753], ["H", "2i", 0.4086, 0.2284, 0.028], ["H", "2i", 0.4808, 0.5847, 0.8874], ["O", "2i", 0.1295, 0.632, 0.8742], ["O", "2i", 0.1835, 0.4471, 0.1908], ["O", "2i", 0.2183, 0.0773, 0.7788], ["O", "2i", 0.3103, 0.3672, 0.6858], ["O", "2i", 0.4785, 0.3266, 0.5093]], "relaxed_in": "r²SCAN+rVV10", "starting_structure": "a measured one from the Crystallography Open Database"}, "values": {"sites": {"C1": {"Vzz_1e21_V_per_m2": -0.53, "asymmetry": 0.43}, "C2": {"Vzz_1e21_V_per_m2": 0.72, "asymmetry": 0.77}, "C3": {"Vzz_1e21_V_per_m2": 0.99, "asymmetry": 0.22}, "C4": {"Vzz_1e21_V_per_m2": -3.58, "asymmetry": 0.09}, "C5": {"Vzz_1e21_V_per_m2": 4.9, "asymmetry": 0.05}, "C6": {"Vzz_1e21_V_per_m2": 2.13, "asymmetry": 0.87}, "C7": {"Vzz_1e21_V_per_m2": 4.58, "asymmetry": 0.25}, "C8": {"Vzz_1e21_V_per_m2": 2.26, "asymmetry": 0.59}, "C9": {"Vzz_1e21_V_per_m2": -3.92, "asymmetry": 0.36}, "C10": {"Vzz_1e21_V_per_m2": -1.04, "asymmetry": 0.62}, "C11": {"Vzz_1e21_V_per_m2": -0.78, "asymmetry": 0.79}, "C12": {"Vzz_1e21_V_per_m2": -4.14, "asymmetry": 0.09}, "C13": {"Vzz_1e21_V_per_m2": 0.94, "asymmetry": 0.68}, "C14": {"Vzz_1e21_V_per_m2": 1.09, "asymmetry": 0.11}, "C15": {"Vzz_1e21_V_per_m2": -4.2, "asymmetry": 0.89}, "H1": {"Vzz_1e21_V_per_m2": 2.79, "asymmetry": 0.05, "isotope": "2H", "quadrupole_coupling_size_MHz": 0.193, "highest_NQR_line_MHz": 0.147}, "H2": {"Vzz_1e21_V_per_m2": 2.74, "asymmetry": 0.02, "isotope": "2H", "quadrupole_coupling_size_MHz": 0.189, "highest_NQR_line_MHz": 0.143}, "H3": {"Vzz_1e21_V_per_m2": 2.66, "asymmetry": 0.01, "isotope": "2H", "quadrupole_coupling_size_MHz": 0.184, "highest_NQR_line_MHz": 0.138}, "H4": {"Vzz_1e21_V_per_m2": 2.74, "asymmetry": 0.04, "isotope": "2H", "quadrupole_coupling_size_MHz": 0.189, "highest_NQR_line_MHz": 0.144}, "H5": {"Vzz_1e21_V_per_m2": 2.81, "asymmetry": 0.03, "isotope": "2H", "quadrupole_coupling_size_MHz": 0.194, "highest_NQR_line_MHz": 0.147}, "H6": {"Vzz_1e21_V_per_m2": 2.76, "asymmetry": 0.02, "isotope": "2H", "quadrupole_coupling_size_MHz": 0.191, "highest_NQR_line_MHz": 0.144}, "H7": {"Vzz_1e21_V_per_m2": 2.6, "asymmetry": 0.06, "isotope": "2H", "quadrupole_coupling_size_MHz": 0.18, "highest_NQR_line_MHz": 0.137}, "H8": {"Vzz_1e21_V_per_m2": 2.85, "asymmetry": 0.07, "isotope": "2H", "quadrupole_coupling_size_MHz": 0.197, "highest_NQR_line_MHz": 0.151}, "H9": {"Vzz_1e21_V_per_m2": 2.72, "asymmetry": 0.03, "isotope": "2H", "quadrupole_coupling_size_MHz": 0.188, "highest_NQR_line_MHz": 0.142}, "H10": {"Vzz_1e21_V_per_m2": 2.67, "asymmetry": 0.02, "isotope": "2H", "quadrupole_coupling_size_MHz": 0.185, "highest_NQR_line_MHz": 0.139}, "H11": {"Vzz_1e21_V_per_m2": 2.73, "asymmetry": 0.03, "isotope": "2H", "quadrupole_coupling_size_MHz": 0.189, "highest_NQR_line_MHz": 0.143}, "H12": {"Vzz_1e21_V_per_m2": 2.67, "asymmetry": 0.04, "isotope": "2H", "quadrupole_coupling_size_MHz": 0.185, "highest_NQR_line_MHz": 0.14}, "H13": {"Vzz_1e21_V_per_m2": 2.49, "asymmetry": 0.08, "isotope": "2H", "quadrupole_coupling_size_MHz": 0.172, "highest_NQR_line_MHz": 0.132}, "H14": {"Vzz_1e21_V_per_m2": 2.93, "asymmetry": 0.09, "isotope": "2H", "quadrupole_coupling_size_MHz": 0.202, "highest_NQR_line_MHz": 0.156}, "H15": {"Vzz_1e21_V_per_m2": 2.83, "asymmetry": 0.05, "isotope": "2H", "quadrupole_coupling_size_MHz": 0.195, "highest_NQR_line_MHz": 0.149}, "H16": {"Vzz_1e21_V_per_m2": 2.74, "asymmetry": 0.03, "isotope": "2H", "quadrupole_coupling_size_MHz": 0.189, "highest_NQR_line_MHz": 0.144}, "O1": {"Vzz_1e21_V_per_m2": 14.7, "asymmetry": 0.02, "Vzz_axis": "at 27° to its shortest bond (to C)", "isotope": "17O", "quadrupole_coupling_size_MHz": 9.09, "highest_NQR_line_MHz": 2.73}, "O2": {"Vzz_1e21_V_per_m2": -12.9, "asymmetry": 0.39, "Vzz_axis": "at 89° to its shortest bond (to C)", "isotope": "17O", "quadrupole_coupling_size_MHz": 7.97, "highest_NQR_line_MHz": 2.32}, "O3": {"Vzz_1e21_V_per_m2": 16.2, "asymmetry": 0.51, "Vzz_axis": "at 29° to its shortest bond (to C)", "isotope": "17O", "quadrupole_coupling_size_MHz": 10.1, "highest_NQR_line_MHz": 2.88}, "O4": {"Vzz_1e21_V_per_m2": 14.7, "asymmetry": 0.33, "Vzz_axis": "at 34° to its shortest bond (to C)", "isotope": "17O", "quadrupole_coupling_size_MHz": 9.12, "highest_NQR_line_MHz": 2.68}, "O5": {"Vzz_1e21_V_per_m2": -14.4, "asymmetry": 0.04, "Vzz_axis": "at 88° to its shortest bond (to C)", "isotope": "17O", "quadrupole_coupling_size_MHz": 8.91, "highest_NQR_line_MHz": 2.67}}}, "ground_state": {"method": "r²SCAN+rVV10", "program": "dft", "energy_above_hull_meV_per_atom": 198, "magnetic_order": "none"}, "notes_on_the_results": {"notes": ["By Löwdin's projections, O1's p orbital along the axis of Vzz holds 1.27 electrons, and the two across it 1.69 each on average; O3's p orbital along the axis of Vzz holds 1.26 electrons, and the two across it 1.71 each on average; O4's p orbital along the axis of Vzz holds 1.28 electrons, and the two across it 1.70 each on average. These counts move charge from anions to cations, so they compare only between sites with like neighbours, and to about 0.03 electron. In our tests such counts followed large changes of a gradient, but not always those of about 10%.", "Where the asymmetry is near 1, Vzz's sign and axis say little.", "The remaining notes are on the crystal's structure and ground state.", "Its volume ends 8% smaller than in the measured structure from which it began. The calculation leaves out thermal and zero-point expansion."]}, "run_times": {"this_property": ["r²SCAN+rVV10 single point with electric field gradients (72 atoms, 72 k-points): 23 s on 16 vCPUs (AMD EPYC).", "r²SCAN+rVV10 single point (72 atoms, 72 k-points): 36 s on 16 vCPUs (AMD EPYC).", "Together these used 16 vCPU-minutes."]}}